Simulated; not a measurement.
{"formula": "CsCdAs", "space_group": "P4/nmm", "property": "refractive index and optical absorption", "method": {"name": "r²SCAN+rVV10 by independent particles, moved to HSE06's gap, without excitons, local fields, phonons or spin–orbit coupling", "program": "dft", "known_error": "In our tests on 54 crystals with direct gaps over 1.2 eV, it missed the refractive index measured below the gap by 3% on average, while Abbe numbers were about a quarter too high, and absorption near the edge was often only half the measured."}, "caution": "Some of these results are doubtful; see the notes after them.", "values": {"refractive_index_at_long_wavelengths": 2.94, "electronic_permittivity": 8.65, "refractive_index_at_589_nm": 3.39, "refractive_index_at_589_nm_by_polarisation": {"across c": 3.44, "along c": 3.29}, "birefringence_at_long_wavelengths": 0.262, "birefringence_at_589_nm": 0.15, "abbe_number": null, "onset_of_direct_absorption_at_1_per_μm_eV": 1.36, "onset_above_band_gap_eV": 0.56, "onset_of_direct_absorption_at_10_per_μm_eV": 2.44, "direct_absorption_at_589_nm_per_μm": 7.5, "efficiency_of_an_ideal_solar_cell_0.5_μm_thick_by_direct_absorption_percent": 16.5}, "structure": {"origin_choice": 2, "cell": {"a": 4.637, "c": 8.607}, "sites": [["Cs", "2c", 0.25, 0.25, 0.3548], ["Cd", "2a", 0.75, 0.25, 0], ["As", "2c", 0.25, 0.25, 0.8168]], "relaxed_in": "r²SCAN+rVV10", "starting_structure": "a calculated one, made by putting other elements into a structure from the Materials Project or the Crystallography Open Database and relaxing it with the learned potential PET-OMat"}, "ground_state": {"method": "r²SCAN+rVV10", "program": "dft", "energy_above_hull_meV_per_atom": 0, "magnetic_order": "none"}, "notes_on_the_results": {"notes": ["Every transition is moved up by 0.34 eV, which makes the least direct gap 0.89 eV, as in HSE06. The band gap in HSE06 is 0.80 eV, and without phonons nothing is absorbed between the two.", "The transition across r²SCAN+rVV10's least direct gap, at Γ, is forbidden or nearly so: its Kane energy 2|p|²/m is under 0.01 eV. The first transition at that point whose mean Kane energy is 1 eV or more lies 0.45 eV higher.", "Direct absorption that is under 1 per μm, but can still matter in a thick piece, begins at the least direct gap of 0.89 eV.", "Some polarisation reaches 1 per μm at 1.35 eV, and at 2.11 eV all of them do, a spread of 0.76 eV. By axis, it is first reached at 1.35 eV across c and 2.11 eV along c.", "Up to 8 eV, the mean ε₂, smoothed by 0.1 eV, has a peak of 14 at 3.3 eV.", "Light of 589 nm lies above the direct gap, so the index there is the real part of a complex one, which we haven't tested and which can change fast with the wavelength. The mean index rises by 0.3429 from 656 to 486 nm, for an Abbe number of 7.0, which doesn't count, since the crystal absorbs at or near those wavelengths.", "Sunlight (AM1.5G) offers 54.4 mA/cm² above the band gap of 0.80 eV, of which a film 500 nm thick on a mirror, with no reflection at its front, absorbs 35.4 by direct transitions. With only the radiative loss of a perfect absorber with that gap, a film's efficiency would be 16.5%.", "Spin–orbit coupling, which is left out, narrows the band gap by 0.10 eV, and may move the onsets by as much.", "The onsets share the error of HSE06's gap. In our tests on 27 semiconductors to which it gave under 1 eV, HSE06 missed the measured gap by 0.2 eV on average.", "The remaining notes are on the crystal's structure and ground state.", "The crystal's strongest bonds, judged by their lengths, formed layers before its relaxation, and now form a three-dimensional network.", "In r²SCAN+rVV10, a gap as narrow as this crystal's is often half the real one, or less."]}, "run_times": {"this_property": ["HSE06 single point (6 atoms, 72 k-points): 11 s on 16 vCPUs (AMD EPYC).", "r²SCAN+rVV10 single point with independent-particle optics (6 atoms, 192 k-points, 48-point k-mesh for the optics, 77 bands, k·p interpolation between the k-points): 46 s on 4 vCPUs (Intel Xeon).", "r²SCAN+rVV10 single point with independent-particle optics (6 atoms, 192 k-points, 1 k-point for the optics, 11 empty bands): 16 s on 4 vCPUs (Intel Xeon).", "Together these used 7.1 vCPU-minutes."]}}